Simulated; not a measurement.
{"formula": "CsNiPu2S4", "space_group": "Cmcm", "property": "magnetic ground state among collinear orders", "method": {"name": "r²SCAN", "program": "dft", "known_error": "On compounds of Ce, Yb and the actinides in our tests, it told rightly whether a magnet has a net moment or is an antiferromagnet in 29 of 41, and gave moments to 30 of 43 that have no magnetic order."}, "notes": ["The moments are spins alone, and a site's is that within a sphere whose radius is about 0.4 of its atom's shortest bond.", "A label such as S1 counts that element's sites, in the structure's order.", "The values with spin–orbit coupling rest on a further run, with no atom moved and the spins started along c. All the others leave it out. A small change in an actinide's spin doesn't show that the coupling matters little.", "The polarisation is averaged over about 0.1 eV.", "A partly filled 5f shell has several states in r²SCAN, and a calculation can end in one that is up to 0.1 eV per atom above the lowest, with another gap and another ranking of the magnetic orders. In our tests, r²SCAN's volumes for metals with moments on plutonium ran from 6% too small to 10% too large.", "The moments on plutonium are the spins alone, without the orbital moment, which opposes the spin and is usually as large or larger. The real moments on plutonium, and their order, may be quite different, and in many such metals they vanish. With five 5f electrons plutonium's real moment is about 1 μB at most, and with six it is zero, so a larger spin here doesn't mean a larger real moment.", "Without a U, r²SCAN can turn an insulating sulfide or selenide with moments into a metal, as r²SCAN did GaV₄S₈ in our tests, though most such metals had no gap in HSE06 either.", "r²SCAN can give a metal moments that are too large, or that the real one lacks, and can choose the wrong order."], "caution": "Some of these results are doubtful; see the notes after them.", "values": {"magnetic_order": "ferrimagnetic", "kind_of_order_is_decided_in_this_method": false, "net_moment_μB_per_formula_unit": 9.0, "magnetisation_T": 0.52, "site_moments_μB": {"Ni": -0.88, "Pu": 4.71, "S1": -0.08, "S2": -0.12, "S3": -0.09}, "spin_polarisation_at_fermi_level_percent": 100, "whole_band_gap_of_the_insulating_spin_eV": 1.61, "with_spin_orbit": {"sizes_of_spin_moments_μB": {"Ni": 0.84, "Pu": 4.53}, "net_spin_moment_μB_per_formula_unit": 8.72}, "without_it_on_the_same_k_points": {"sizes_of_spin_moments_μB": {"Ni": 0.88, "Pu": 4.71}, "net_spin_moment_μB_per_formula_unit": 9.0}, "list_of_orders": [{"order": "the ground state's order (spins opposed in all of the Ni–Pu pairs at 3.38 Å, none of the Pu–Pu pairs at 4.15 Å, none at 4.20 Å, all of the Ni–Pu pairs at 5.10 Å, none of the Pu–Pu pairs at 5.32 Å and none at 5.80 Å)", "energy_meV_per_magnetic_atom": 0}, {"order": "spins opposed in all of the Ni–Pu pairs at 3.38 Å, none of the Pu–Pu pairs at 4.15 Å, all at 4.20 Å, none of the Ni–Pu pairs at 5.10 Å, none of the Pu–Pu pairs at 5.32 Å and none at 5.80 Å", "energy_meV_per_magnetic_atom": 4.3}, {"order": "spins opposed in all of the Ni–Pu pairs at 3.38 Å, all of the Pu–Pu pairs at 4.15 Å, none at 4.20 Å, all of the Ni–Pu pairs at 5.10 Å, none of the Pu–Pu pairs at 5.32 Å and all at 5.80 Å", "energy_meV_per_magnetic_atom": 5.4}]}, "structure": {"cell": {"a": 4.055, "b": 14.299, "c": 13.815}, "sites": [["Cs", "4c", 0, 0.1017, 0.25], ["Ni", "4c", 0, 0.832, 0.25], ["Pu", "8f", 0, 0.366, 0.0574], ["S", "4a", 0, 0, 0], ["S", "4c", 0, 0.4086, 0.25], ["S", "8f", 0, 0.2538, 0.6104]], "relaxed_in": "r²SCAN", "starting_structure": "a calculated one from the Alexandria database"}, "ground_state": {"method": "r²SCAN", "program": "dft", "energy_above_hull_meV_per_atom": 1}, "notes_on_the_results": {"notes": ["By their coarse meshes of k-points, the list's energies can be several meV off.", "The magnetic order is undecided, since the lowest states are too close to rank with confidence. One of them has opposed spins and no net moment, and the values are for another. Spins are opposed in all of the Ni–Pu pairs at 3.38 Å and in none of the Ni–Ni pairs at 4.05 Å. The pairs that S bridges at over 140° are Ni–S–Pu at 5.10 Å (178°), all opposed; and Pu–S–Pu at 5.32 Å (154°) and 5.80 Å (180°), all parallel.", "This is the lowest state found from 21 collinear starts. The list's distances and energies, per Ni or Pu atom, are from rougher runs with fewer k-points, on the structure relaxed from parallel spins. Some spins of a parallel start turned over by themselves, so there is no relaxed parallel state to compare with. The list leaves out further states, from +12.4 up.", "It is a half-metal, with its gap in the minority spin. DFT can miss strong correlation in the 5f bands of plutonium, so the real states at the Fermi level may be quite different."]}}